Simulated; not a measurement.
{"formula": "K3Mg2SbO6", "space_group": "C2/m", "property": "Bader charges", "method": {"name": "r²SCAN, with Bader's analysis of the density", "program": "our DFT code", "known_error": "In our tests on over 100 crystals, our DFT code's and VASP's mean charges of an element differed by 0.01 e in the median, and by about 0.3 e at most, in perchlorates, where our DFT code's match a calculation with all the electrons."}, "notes": ["A Bader charge is not an oxidation state: in a salt it's usually smaller, and in an alloy it also counts how the atoms share the space.", "Our own script averages the atoms' charges, and gives any maximum of the density on a bond between two like atoms of a non-metal or metalloid to those atoms.", "The values leave out spin–orbit coupling.", "The remaining notes are on the crystal's structure and ground state.", "The gap in r²SCAN is typically 20 to 30% too narrow, by our tests."], "values": {"mean_charges_e": {"K": 0.82, "Mg": 1.75, "Sb": 2.94, "O": -1.48}, "mean_basin_volumes_Å3": {"K": 16.2, "Mg": 4.9, "Sb": 9.4, "O": 14.7}}, "structure": {"cell": {"a": 5.453, "b": 9.455, "c": 6.324, "beta": 106.63}, "sites": [["K", "2a", 0, 0, 0], ["K", "4g", 0, 0.3264, 0], ["Mg", "4h", 0, 0.1664, 0.5], ["Sb", "2d", 0, 0.5, 0.5], ["O", "4i", 0.2457, 0, 0.679], ["O", "8j", 0.2165, 0.3429, 0.6762]], "relaxed_in": "r²SCAN", "starting_structure": "a calculated one from the Alexandria database"}, "ground_state": {"method": "r²SCAN", "program": "our DFT code", "energy_above_hull_meV_per_atom": 17, "magnetic_order": "none"}, "run_times": {"this_property": ["Our DFT code, r²SCAN single point with Bader charges (12 atoms, 240 k-points): 33 s on 4 vCPUs (Intel Xeon)."]}}